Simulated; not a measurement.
{"formula": "Sr3Sc2O5Cl2", "space_group": "I4/mmm", "property": "band gap", "method": {"name": "HSE06, without phonons or spin–orbit coupling, but for the values that name the coupling", "program": "dft", "known_error": "In our tests on crystals other than halides to which it gave 4 to 6 eV, HSE06 missed 14 measured band gaps by 0.4 eV on average, nearly always too narrow, and 28 edges of absorption by as much, either way."}, "notes": ["Coordinates of k are in the reciprocal axes of the conventional cell."], "structure": {"cell": {"a": 4.109, "c": 23.638}, "sites": [["Sr", "2a", 0, 0, 0], ["Sr", "4e", 0, 0, 0.1585], ["Sc", "4e", 0, 0, 0.4167], ["O", "2b", 0, 0, 0.5], ["O", "8g", 0, 0.5, 0.0942], ["Cl", "4e", 0, 0, 0.2948]], "relaxed_in": "r²SCAN", "starting_structure": "a calculated one, made by putting other elements into a structure from the Materials Project or the Crystallography Open Database and relaxing it with the learned potential PET-OMat"}, "values": {"band_gap_eV": 5.78, "gap_type": "indirect", "valence_top_at": "zone-boundary point k = (0.5, 0.5, 0.5)", "conduction_bottom_at": "Γ", "least_direct_gap_eV": 6.07, "least_direct_gap_at": "Γ", "band_gap_with_spin_orbit_eV": 5.78}, "ground_state": {"method": "r²SCAN", "program": "dft", "energy_above_hull_meV_per_atom": 0, "band_gap_eV": 4.6, "magnetic_order": "none"}, "notes_on_the_results": {"notes": ["Spin–orbit coupling doesn't change the gap in r²SCAN on this structure, and so is taken not to change HSE06's."]}, "run_times": {"this_property": ["HSE06 single point with band energies (12 atoms, 25 k-points, bands at 3 k-points): 6 s on 16 vCPUs (AMD EPYC).", "r²SCAN+SOC single point with band energies (12 atoms, 49 k-points, with a search for the band edges over many further k-points): 27 s on 16 vCPUs (Intel Xeon).", "Together these used 8.8 vCPU-minutes.", "Of these, the runs added for a study of the band edges with spin–orbit coupling (methods run: r²SCAN+SOC) used 7.2 vCPU-minutes.", "A calculation may also rest on runs that weren't added for it."]}}